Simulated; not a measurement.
{"formula": "FeSb2S4", "space_group": "Pnma", "property": "relaxed structure and ground state", "method": {"name": "r²SCAN+D4", "program": "dft", "in_general": "The crystal is relaxed with density functional theory in a plane-wave PAW code, using r²SCAN+D4, with spin. That is r²SCAN, a meta-GGA functional, with the D4 correction for dispersion forces. DFT starts from a learned potential's guess (PET-MAD or PET-OMat) where that lies near the starting structure, and from the starting structure too where the guess goes far. A few collinear magnetic orders are tried wherever a moment survives, and the relaxation keeps the starting symmetry unless such an order lowers it. All this is at 0 K, for perfectly ordered crystals, without zero-point energy, spin–orbit coupling or a Hubbard U. D4 adds an attraction between pairs of atoms, whose strength goes by their elements, their numbers of neighbours and their estimated charges, and a term for triples. For many elements the pairs' strength can change abruptly with the number of neighbours, which put steps of up to 40 meV per atom in the energies of their measured crystals as we scaled the cells. Such steps turned up with Be, Na, Mg, K, Ca, Cr, Mn, Fe, Co, Ni, Rb, Sr, Tc, Ru, Pd, In, Sn, Cs, Ba, Eu, Re, Os, Tl and Pb, though seldom with some of them. Smaller ones, of up to about 7 meV per atom, also turned up with some of the other elements, most often Mo and W."}, "notes": ["The dispersion term of r²SCAN+D4 can change abruptly with an atom's number of neighbours. As we scaled measured crystals' cells, this put steps of up to 39 meV per atom in the energies of some with Fe. We didn't check this crystal or its elements' references for such a step. One could make its cell and energy wrong."], "values": {"volume_Å3_per_atom": 21.7, "density_g_per_cm3": 4.67, "formation_energy_eV_per_atom": -0.367, "band_gap_eV": 0.62, "least_direct_gap_eV": 0.67, "magnetic_order": "antiferromagnetic", "net_spin_moment_μB_per_formula_unit": 0.0, "largest_atomic_spin_moment_μB": 3.35}, "structure": {"cell": {"a": 11.47, "b": 3.744, "c": 14.148}, "sites": [["Fe", "4c", 0.1827, 0.25, 0.1667], ["Sb", "4c", 0.038, 0.25, 0.6149], ["Sb", "4c", 0.3581, 0.25, 0.4363], ["S", "4c", 0.0757, 0.25, 0.3104], ["S", "4c", 0.1992, 0.25, 0.727], ["S", "4c", 0.2718, 0.25, 0.0076], ["S", "4c", 0.4511, 0.25, 0.5958]], "relaxed_in": "r²SCAN+D4", "starting_structure": "a measured one from the Crystallography Open Database", "before_relaxation": {"space_group": "Pnma", "cell": {"a": 11.401, "b": 3.758, "c": 14.148}, "sites": [["Fe", "4c", 0.1834, 0.25, 0.1652], ["Sb", "4c", 0.0388, 0.25, 0.6145], ["Sb", "4c", 0.3554, 0.25, 0.4371], ["S", "4c", 0.078, 0.25, 0.3158], ["S", "4c", 0.1955, 0.25, 0.7298], ["S", "4c", 0.2764, 0.25, 0.0055], ["S", "4c", 0.4506, 0.25, 0.5954]]}}, "measured": ["Measured at an unlisted temperature: a = 11.401 Å, b = 3.758 Å and c = 14.148 Å (Lemoine et al., Acta Crystallographica C, 1991; COD 9011372). The relaxed volume is 0.2% larger. In the measured cell, the relaxed fractional coordinates put every atom within 0.09 Å of its measured place."], "notes_on_the_results": {"notes": ["Relaxed FeSb₂S₄: space group Pnma, 28 atoms in the primitive cell, 21.70 Å³ per atom, 4.67 g/cm³", "Neighbours: Fe has 6 S at 2.38 to 2.62 Å [FeS₆ octahedron, uneven bonds, angles 84 to 99°]. Sb1 has 5 S (1 at 2.44, 2 at 2.51 and 2 at 3.25 Å) [SbS₃ trigonal pyramid; 1 more S at 3.51 Å]. Sb2 has 5 S (1 at 2.50, 2 at 2.60 and 2 at 2.92 Å). S1 has 1 Fe at 2.38 Å and 2 Sb at 2.51 Å. S2 has 1 Sb at 2.44 Å and 2 Fe at 2.46 Å. S3 has 1 Fe at 2.47 Å and 4 Sb (2 at 2.60 and 2 at 3.25 Å). S4 has 3 Sb (1 at 2.50 and 2 at 2.92 Å) and 2 Fe at 2.62 Å. The shortest Fe–Fe distance is 3.74 Å, Sb–Sb 3.74 Å and Fe–Sb 3.78 Å.", "The strongest bonds, judged by their lengths, form a three-dimensional network, which would be layers without the Sb–S bonds of 2.92 Å or more.", "Formation energy: −0.367 eV per atom, from ferromagnetic bcc Fe (space group Im-3m), rhombohedral Sb (space group R-3m) and orthorhombic S₈ (space group Fddd).", "Magnetism: antiferromagnetic, with no net moment. Spins are opposed in all of the Fe–Fe pairs at 3.74 Å. The moments within atomic spheres, whose radii are about 0.4 of each atom's shortest bond and so grow with it, are Fe ±3.35, S3 ±0.04 μB.", "This is the lowest state found from 11 collinear starts. On the structure relaxed from parallel spins, rougher runs with fewer k-points give the states these energies in meV per Fe, by the share of Fe–Fe pairs that are opposed: this order (all at 3.74 Å, all at 6.24 Å and half at 6.52 Å), −31; all at 3.74 Å, half at 6.24 Å and half at 6.52 Å, −29; all at 3.74 Å, none at 6.24 Å and half at 6.52 Å, −28; none at 3.74 Å, half at 6.24 Å and all at 6.52 Å, −19.2; parallel, 0. With each relaxed and with the full k-points, this state lies 35 meV per Fe below parallel spins. The list leaves out further states, from −18.8 up.", "Band gap (r²SCAN+D4): 0.62 eV, indirect. The least direct gap is 0.67 eV. That is in the zone of the magnetic cell, which is twice as large as the crystal's primitive cell and folds its bands."]}, "run_times": {"this_calculation": ["The learned potential PET-OMat, first guess at the structure, which DFT may not use (28 atoms): 8 s on 4 vCPUs (Intel Xeon).", "r²SCAN+D4 single point, 2 runs (28 atoms): 12 s (24 k-points, light settings) and 36 s (20 k-points, spin-polarised) on 4 vCPUs (AMD EPYC).", "r²SCAN+D4 single point, 12 runs (spin-polarised): from 8 s (28 atoms, 24 k-points, light settings) to 25 s (28 atoms, 64 k-points) on 16 vCPUs (AMD EPYC), summing to 2.9 min.", "r²SCAN+D4 relaxation, 4 runs (spin-polarised): from 24 s (28 atoms, 72 k-points, 2 steps) to 76 s (56 atoms, 16 k-points, 8 steps) on 16 vCPUs (AMD EPYC), summing to 3.7 min.", "r²SCAN+D4 single point with band energies, 3 runs (56 atoms, 36 k-points, spin-polarised): from 82 s (bands at 15 k-points) to 2.5 min (bands at 75 k-points) on 16 vCPUs, summing to 5.8 min.", "Together these used 3.4 vCPU-hours."]}}